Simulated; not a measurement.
{"what": "the N 1s and Si 2p XPS lines at a defect", "defect": "a dangling bond on N, backed by two Si", "place": "0.7 Å into the Si from interface 1, Si(001) under Si₃N₄", "stack": "Si₃N₄ on Si(001)", "model": "The clean cell has 253 atoms and is 11.5 × 11.5 Å in the plane. It repeats 19 Å of Si and 10 Å of amorphous Si₃N₄, with no vacuum. In the plane the Si has r²SCAN's lattice constant (a = 5.444 Å). The film is one small network of about 2.9 g/cm³, which stands in for the glass. 12% of its atoms are H, which its band edges and permittivity leave out. The channel's atoms with one, two and three bonds to N number 1, 6 and 2 at interface 1, and 2, 5 and 3 at interface 2. The cell has one twofold N atom and one fourfold N atom. The cell is one of 48 networks that were annealed by switching bonds under a model of springs, with 18 H atoms on chosen sorts of site. The learned potential PET-MAD relaxed the lowest, and r²SCAN chose among eight for a low energy, a clean gap, a small field in the channel and a usual density. The cell was aged until 47 anneals and pushes with PET-MAD proposed nothing that r²SCAN put 0.01 eV lower. r²SCAN then relaxed its atoms and its period. A real interface has many local structures, and this is only one.", "method": "XPS binding energies by ΔSCF in VASP 6.6.1, with plane waves to 420 eV and PAW potentials, in the screened hybrid HSE06, the meta-GGA r²SCAN and the GGA PBEsol, each self-consistent. A binding energy is the total energy with one core electron taken from one atom, less the ground state's, with the atoms held. The valence electrons relax about the hole. The hole is spherical and has no spin, and the other core electrons are frozen, so there are no multiplets, spin–orbit splittings, satellites or widths. The structures were relaxed beforehand in our DFT code's HSE06. The runs have the one k-point (¼, ¼, ¼). The electron leaves the cell, and the hole's periodic images are removed by this study's own solution of Komsa and Pasquarello's model, with the layers' calculated optical permittivities. That leaves a lone hole at its nearest interface, with the thick layer on each side going on for ever, and with any layer of under 8.5 Å between them as it is. No layer has free carriers. The defect has the lowest form that a search found near its site, from starts that were built by rule or proposed by learned potentials. It's named as it was built, and its bonds show what it became. Only a few of the added and near atoms have a hole. Most near ones were picked for a bond to an added atom or for the largest change of their potential in our DFT code, so they aren't typical. Each charge has the spin that a search for lower electronic states found in our DFT code, and keeps it with the hole. Of the charges that stayed at the defect, those given are up to three that HSE06 has lowest as the Fermi level crosses the gap of Si, with the one at its top, and the neutral one of a bare O vacancy. None under −4 was tried, and those over +4 only for some impurities and added protons. The defect's own images are removed by that model too, with static permittivities, and its cell is lined up with the clean stack at the far atoms. The PAW files are H, N and Si_GW. VASP's warning from BRMIX comes once, as a charged cell's run starts from neutral atoms' densities, and is harmless there. Where mixing didn't settle, a run went on by direct minimisation, and any error from FEXCP is that first try's.", "known_errors": "Against measurements, this study's HSE06 values (r²SCAN's at metals) were off on average by 0.32 eV (28.4%) in 55 shifts of atoms at interfaces or defects (with the right sign in 50 of the 51 of 0.3 eV or more), 0.33 eV (12.1%) in 16 shifts between layers (with the right sign in 16 of the 16 of 0.3 eV or more) and 0.42 eV (42% of a typical shift of 1 eV) in 38 lines counted from another element's or from a metal's Fermi level. Our marks are 25% with nine right signs in ten for each of the first two groups, and 0.5 eV for the third. By those, the first misses. Without GeO₂'s values, whose miss led us to change Ge's PAW file, the first group was 0.29 eV (26.6%) off, and the first misses. 49 more measured values have no calculated one. A measured peak's assignment to a bonding is itself often inferred, and some were measured on another shell, as Ga's and Ge's 3d. Of the shifts in the first two groups, Si's 36 were 0.20 eV (10.8%) off. As a test of the frozen core, HSE06's shifts between gas molecules were set against all-electron ΔSCF in PySCF: N 1s was, on average over 5 shifts, 0.07 eV (2%) off; Si 2p was, on average over 5 shifts, 0.26 eV (12%) too large. In r²SCAN, a cell of twice the area moved six shifts in three clean stacks by up to 0.04 eV (4% of a shift of 1 eV), and a 4 × 4 mesh of k-points by up to 0.01. A shift between two layers includes this model's interface dipole. Its error can only be judged from the band offsets, which have the functional's own error too. In our DFT code's HSE06 its barrier for holes from Si into amorphous Si₃N₄, as a mean over its interfaces, is 0.43 eV (23%) under the median of 5 laboratories' measurements. Over this study's defects the size checks average 0.02, 0.03 and 0.07 eV at charges 0, ±1 and ±2 (about 9, 3 and 6% of the initial-state changes), though far-reaching forms have none. At ±3 and ±4, where few have one, the correction for the defect's images averages 0.4 eV (25%). No higher charge has one, so those are the least sure. ", "notes": ["No value is given where the far atoms' levels don't move as a lone hole would move them, so that its images can't be removed. That is so in PBEsol for N127 in charge +1.", "No value is given where it wasn't run, as r²SCAN's hole had drawn electrons into an empty level. That is so in HSE06 for Si111 in charge +1.", "No value is given where the hole pulls an empty level under the filled ones, and draws electrons into it, which sudden photoemission need not do. That is so in r²SCAN and PBEsol for Si111 in charge +1."], "conventions": "A shift is positive where the binding energy is higher, and counts from a layer's mean line in the clean stack: N 1s from that of the amorphous Si₃N₄ and Si 2p from that of the Si. A mean line is that of the layer's regular inner atoms, with their mean initial state and the mean screening of up to three of them. A shift's initial-state part is that of the core's Kohn–Sham level in the ground state, and its final-state part is the rest, which comes from how the hole is screened. Each binding energy is calculated as a difference from the same line in a gas, and put on an absolute scale by the measured N 1s at 405.56 eV in NH₃ (as given in Huang, J. Chem. Theory Comput., 20, 7990, 2024) and Si 2p at 107.3 eV in SiH₄ (as given in Ozaki, arXiv:1607.05544, 2016). A shift uses no measured value. The valence edge of Si is its bulk's, at the layer's middle in the clean stack, in each functional's own bands, and a crystal's includes spin–orbit coupling. Its distance from this cell's last filled level is our DFT code's, with r²SCAN's for PBEsol. A measurement from the Fermi level is higher by that level's height over the edge. An IAO charge is an atom's charge in our DFT code's intrinsic atomic orbitals, in HSE06, without the hole. Atoms keep their numbers in the clean stack. A depth counts from the plane that divides two layers, which an interface's own atoms can lie on either side of. Both interfaces are Si(001) under Si₃N₄. Added atoms follow the last. A change is an atom's binding energy with the defect, less its own in the clean stack. Places in Å count from the defect's centre, with z across the layers. A size check is what a cell of twice the area, relaxed again, would add to a line's initial-state part, going by the potential at that atom in our DFT code's HSE06. The values don't include it.", "mean_lines_of_the_clean_stack": [{"line": "Si 2p", "layer": "Si", "inner_atoms": 81, "of_which_a_hole_counts_in_the_mean": 1, "shift_eV": "the zero", "Si 2p binding energy from the valence edge of Si, eV": {"HSE06": 99.15, "r²SCAN": 99.3, "PBEsol": 99.61}, "standard_deviation_of_their_initial_state_shifts_in_PBEsol_eV": 0.13, "slope_of_the_layer's_initial_state_shifts_along_z_in_PBEsol_eV_per_nm": 0.06, "part of the line that is screening by the other layers, in the continuum model, eV": 0.02}, {"line": "Si 2p", "layer": "amorphous Si₃N₄", "inner_atoms": 23, "of_which_a_hole_counts_in_the_mean": 3, "shift_eV": {"HSE06": 2.58, "r²SCAN": 2.67, "PBEsol": 2.37}, "Si 2p binding energy from the valence edge of Si, eV": {"HSE06": 101.73, "r²SCAN": 101.97, "PBEsol": 101.98}, "standard_deviation_of_their_initial_state_shifts_in_PBEsol_eV": 0.36, "slope_of_the_layer's_initial_state_shifts_along_z_in_PBEsol_eV_per_nm": -0.1, "part of the line that is screening by the other layers, in the continuum model, eV": -0.12}, {"line": "N 1s", "layer": "amorphous Si₃N₄", "inner_atoms": 18, "of_which_a_hole_counts_in_the_mean": 3, "shift_eV": "the zero", "N 1s binding energy from the valence edge of Si, eV": {"HSE06": 397.28, "r²SCAN": 397.53, "PBEsol": 397.8}, "standard_deviation_of_their_initial_state_shifts_in_PBEsol_eV": 0.38, "slope_of_the_layer's_initial_state_shifts_along_z_in_PBEsol_eV_per_nm": -0.1, "part of the line that is screening by the other layers, in the continuum model, eV": -0.11}], "the_same_atoms_in_the_clean_stack": [{"atom": "N127", "place": "0.1 Å into the amorphous Si₃N₄ from interface 1", "bonds_angstrom": {"H128": 1.015, "Si183": 1.708, "Si111": 1.737}, "bond_angles_degrees": [112, 114, 129], "iao_charge": -1.02, "N 1s shift, eV": {"HSE06": 0.32, "r²SCAN": 0.33, "PBEsol": 0.26}, "parts_of_PBEsol's_shift_eV": {"initial_state": 0.24, "final_state": 0.02}}, {"atom": "Si102", "place": "2.7 Å into the Si from interface 1", "bonds_angstrom": {"Si94": 2.284, "Si110": 2.312, "Si111": 2.348, "Si95": 2.454}, "iao_charge": -0.09, "Si 2p shift, eV": {"HSE06": -0.1, "r²SCAN": -0.12, "PBEsol": -0.1}, "parts_of_PBEsol's_shift_eV": {"initial_state": -0.18, "final_state": 0.08}}, {"atom": "Si111", "place": "1.2 Å into the Si from interface 1", "bonds_angstrom": {"N127": 1.737, "N151": 1.76, "Si102": 2.348, "Si107": 2.379}, "iao_charge": 0.86, "Si 2p shift, eV": {"HSE06": 1.32, "r²SCAN": 1.36, "PBEsol": 1.19}, "parts_of_PBEsol's_shift_eV": {"initial_state": 0.69, "final_state": 0.5}}], "with_the_defect": [{"charge": "+1", "net_spin_moment_mu_B": 0, "Fermi levels at which our DFT code's HSE06 has it lowest of the charges that stayed at the defect, in eV over the valence edge of Si where that layer comes nearest, in a gap of 1.13 eV": [0.0, 0.03], "place": "0.7 Å into the Si from interface 1", "new_bonds_angstrom": {"Si102–N127": 1.87}, "atoms_with_a_hole": [{"atom": "N127", "which": "0.0 Å from the defect's centre", "place": "0.7 Å into the Si from interface 1", "bonds_angstrom": {"Si111": 1.675, "Si183": 1.761, "Si102": 1.869}, "bond_angles_degrees": [95, 115, 148], "iao_charge": -1.02, "N 1s shift, eV": {"HSE06": 0.52, "r²SCAN": 0.32}, "change_eV": {"HSE06": 0.2, "r²SCAN": -0.01}, "size_check_eV": 0.0}, {"atom": "Si102", "which": "1.9 Å from the defect's centre", "place": "2.3 Å into the Si from interface 1", "bonds_angstrom": {"N127": 1.869, "Si110": 2.345, "Si95": 2.41, "Si94": 2.433}, "iao_charge": 0.32, "Si 2p shift, eV": {"HSE06": 1.44, "r²SCAN": 1.37, "PBEsol": 1.22}, "parts_of_PBEsol's_shift_eV": {"initial_state": 1.19, "final_state": 0.03}, "change_eV": {"HSE06": 1.55, "r²SCAN": 1.49, "PBEsol": 1.32}, "parts_of_PBEsol's_change_eV": {"initial_state": 1.37, "final_state": -0.05}, "size_check_eV": -0.01}, {"atom": "Si111", "which": "1.7 Å from the defect's centre", "place": "1.1 Å into the Si from interface 1", "bonds_angstrom": {"N127": 1.675, "N151": 1.705, "Si107": 2.33}, "bond_angles_degrees": [118, 119, 122], "iao_charge": 1.08, "size_check_eV": 0.04}], "near_atoms_angstrom": {"N127": [0.0, 0.0, 0.0], "Si111": [1.26, 1.02, -0.41], "Si183": [-0.96, -0.75, 1.27], "Si102": [-0.89, 0.19, -1.63], "N201": [-2.51, -0.29, 0.59], "N151": [1.38, 2.54, 0.34], "N245": [-0.92, -2.49, 1.42], "Si110": [-2.8, 0.99, -0.54], "N231": [-0.74, -0.37, 3.05], "Si107": [2.9, 0.21, -1.86], "H152": [2.17, 2.56, 1.02], "Si95": [-0.92, -1.91, -2.82], "H150": [1.14, 0.95, 3.3], "Si94": [-0.73, 2.16, -3.05], "N222": [1.74, -3.28, 0.98], "N225": [-2.87, 2.57, 0.32], "Si163": [0.45, -3.28, 2.19]}, "PBEsol's initial-state changes of the near atoms' lines, with no hole, eV": {"N127 1s": 0.93, "Si111 2p": 1.13, "Si183 2p": 0.66, "Si102 2p": 1.37, "N201 1s": 0.12, "N151 1s": 0.56, "N245 1s": 0.38, "Si110 2p": 0.22, "N231 1s": 0.71, "Si107 2p": 0.62, "Si95 2p": 0.19, "Si94 2p": 0.83, "N222 1s": 0.09, "N225 1s": 0.29, "Si163 2p": 0.25}}, {"charge": "−1", "net_spin_moment_mu_B": 0, "Fermi levels at which our DFT code's HSE06 has it lowest of the charges that stayed at the defect, in eV over the valence edge of Si where that layer comes nearest, in a gap of 1.13 eV": [0.03, 1.13], "place": "0.3 Å into the amorphous Si₃N₄ from interface 1", "atoms_with_a_hole": [{"atom": "N127", "which": "0.0 Å from the defect's centre", "place": "0.3 Å into the amorphous Si₃N₄ from interface 1", "bonds_angstrom": {"Si183": 1.63, "Si111": 1.648}, "bond_angles_degrees": [127], "iao_charge": -1.16, "N 1s shift, eV": {"HSE06": -2.63, "r²SCAN": -2.57, "PBEsol": -2.41}, "parts_of_PBEsol's_shift_eV": {"initial_state": -1.83, "final_state": -0.58}, "change_eV": {"HSE06": -2.95, "r²SCAN": -2.9, "PBEsol": -2.67}, "parts_of_PBEsol's_change_eV": {"initial_state": -2.07, "final_state": -0.6}, "size_check_eV": 0.0}, {"atom": "Si102", "which": "3.3 Å from the defect's centre", "place": "2.6 Å into the Si from interface 1", "bonds_angstrom": {"Si94": 2.286, "Si110": 2.312, "Si111": 2.375, "Si95": 2.451}, "iao_charge": -0.12, "Si 2p shift, eV": {"HSE06": -0.59, "r²SCAN": -0.59, "PBEsol": -0.52}, "parts_of_PBEsol's_shift_eV": {"initial_state": -0.58, "final_state": 0.06}, "change_eV": {"HSE06": -0.49, "r²SCAN": -0.48, "PBEsol": -0.42}, "parts_of_PBEsol's_change_eV": {"initial_state": -0.39, "final_state": -0.03}, "size_check_eV": 0.0}, {"atom": "Si111", "which": "1.6 Å from the defect's centre", "place": "1.0 Å into the Si from interface 1", "bonds_angstrom": {"N127": 1.648, "N151": 1.77, "Si102": 2.375, "Si107": 2.401}, "iao_charge": 0.93, "Si 2p shift, eV": {"HSE06": 0.3, "r²SCAN": 0.36, "PBEsol": 0.28}, "parts_of_PBEsol's_shift_eV": {"initial_state": -0.25, "final_state": 0.53}, "change_eV": {"HSE06": -1.02, "r²SCAN": -1.0, "PBEsol": -0.91}, "parts_of_PBEsol's_change_eV": {"initial_state": -0.94, "final_state": 0.03}, "size_check_eV": 0.01}], "near_atoms_angstrom": {"N127": [0.0, 0.0, 0.0], "Si183": [-1.41, -0.63, 0.5], "Si111": [0.25, 0.98, -1.3], "H150": [0.53, 1.21, 2.0], "N231": [-1.53, -0.37, 2.31], "N151": [0.49, 2.65, -0.75], "H152": [1.2, 2.63, -0.02], "N201": [-2.92, -0.12, -0.36], "N245": [-1.63, -2.39, 0.52], "H144": [0.81, -1.66, 2.64], "Si102": [-1.49, 0.69, -2.89], "N222": [1.0, -3.21, 0.02], "N149": [0.98, 1.72, 2.78], "Si163": [-0.27, -3.18, 1.26], "Si107": [2.08, 0.35, -2.72], "N143": [0.14, -2.41, 2.75], "H142": [-1.69, 2.63, 2.0]}, "PBEsol's initial-state changes of the near atoms' lines, with no hole, eV": {"N127 1s": -2.07, "Si183 2p": -1.06, "Si111 2p": -0.94, "N231 1s": -0.63, "N151 1s": -0.6, "N201 1s": -0.55, "N245 1s": -0.5, "Si102 2p": -0.39, "N222 1s": -0.52, "N149 1s": -0.33, "Si163 2p": -0.38, "Si107 2p": -0.42, "N143 1s": -0.37}}], "agreement_of_the_functionals_on_the_changes": {"margin": 0.1, "all methods": {"on_each_atom's_sign": {"agree": 4, "disagree": 0, "too_close_to_tell": 1}, "on_each_pair's_order": {"agree": 10, "disagree": 0}}, "r²SCAN against HSE06": {"on_each_atom's_sign": {"agree": 4, "disagree": 0, "too_close_to_tell": 1}, "on_each_pair's_order": {"agree": 10, "disagree": 0}, "mean_difference": -0.038, "mean_absolute_difference_as_percent_of_the_mean_size": 5.6, "mean_absolute_difference_in_changes_between_atoms_as_percent_of_their_mean_size": 5.9}, "PBEsol against HSE06": {"on_each_atom's_sign": {"agree": 4, "disagree": 0}, "on_each_pair's_order": {"agree": 6, "disagree": 0}, "mean_difference": 0.0575, "mean_absolute_difference_as_percent_of_the_mean_size": 11.5, "mean_absolute_difference_in_changes_between_atoms_as_percent_of_their_mean_size": 11.2}}, "median minutes for one hole on 32 CPUs, with each functional starting from the last one's orbitals": {"PBEsol": 2.7, "r²SCAN": 3.9, "HSE06": 14.5}, "run_times": ["single points of the ground state in VASP, in PBEsol, then r²SCAN, then HSE06, 3 runs (252 to 253 atoms): 1,083 to 1,475 s each on 32 vCPUs (AMD EPYC).", "single points with a core hole in VASP, in PBEsol, then r²SCAN, then HSE06, 15 runs (252 to 253 atoms): 957 to 1,757 s each on 32 vCPUs (AMD EPYC, Intel Xeon).", "single points with a core hole in VASP, in PBEsol, then r²SCAN (252 atoms): 407 s on 32 vCPUs (AMD EPYC)."]}